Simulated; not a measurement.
{"formula": "ZrTi2Pd4P4", "space_group": "Pm", "property": "plasma frequency and Fermi velocity", "method": {"name": "r²SCAN", "program": "The DFT code and BoltzTraP2 26.3.1", "known_error": "In our tests on 28 metals, its plasma frequencies missed the measured ones by 13% in the median and were mostly too high, most of all in the magnets Fe and FeSn, at 1.7 and 2.6 times the measured."}, "notes": ["BoltzTraP2 interpolated the bands from 865 irreducible k-points. The sums over the Fermi surface are at 300 K, without spin–orbit coupling. The plasma frequency is Drude's, unscreened. All electrons are taken to have one mean free path λ, which isn't calculated. Correlations that make electrons heavier are left out."], "caution": "Some of these results are doubtful; see the notes after them.", "structure": {"cell": {"a": 6.299, "b": 3.743, "c": 7.376, "beta": 90.88}, "sites": [["Zr", "1a", 0, 0, 0], ["Ti", "1b", 0.0747, 0.5, 0.3684], ["Ti", "1b", 0.5709, 0.5, 0.5079], ["Pd", "1a", 0.3908, 0, 0.2465], ["Pd", "1a", 0.8948, 0, 0.6219], ["Pd", "1b", 0.191, 0.5, 0.7435], ["Pd", "1b", 0.6782, 0.5, 0.116], ["P", "1a", 0.3007, 0, 0.5581], ["P", "1a", 0.7889, 0, 0.3145], ["P", "1b", 0.2823, 0.5, 0.0666], ["P", "1b", 0.7627, 0.5, 0.7993]], "relaxed_in": "r²SCAN", "starting_structure": "a calculated one from the Open Quantum Materials Database"}, "values": {"plasma_frequency_eV": 0.99, "rms_fermi_velocity_1e5_m_per_s": 1.94, "resistivity_times_mean_free_path_1e-16_ohm_m2": 109, "lowest_plasma_frequency_eV": 0.79, "highest_plasma_frequency_eV": 1.24, "resistivity_times_mean_free_path_along_best_axis_1e-16_ohm_m2": 80.1, "resistivity_times_mean_free_path_along_worst_axis_1e-16_ohm_m2": 178}, "ground_state": {"method": "r²SCAN", "program": "dft", "energy_above_hull_meV_per_atom": 31, "magnetic_order": "none"}, "notes_on_the_results": {"notes": ["The plasma frequency is 1.24 eV at 24° from the normal to the bc plane, 0.89 along b and 0.79 at 16° from [10−1], with a root mean square of 0.99. On their own k-mesh, these sums have 0.16 states per eV and atom at the Fermi level.", "The resistivity times λ is 80.1 × 10⁻¹⁶ Ω m² at 22° from the normal to the bc plane, 106 along b and 178 at 18° from [10−1], with a harmonic mean of 109.", "In this method it has few carriers, whose number rests on a slight overlap of the bands, so these figures are only rough."]}, "run_times": {"this_property": ["r²SCAN single point with band energies, 5 runs (11 atoms, 270 k-points): from 17 s (bands at 124 k-points) to 46 s (bands at 865 k-points) on 16 vCPUs (AMD EPYC), summing to 2.2 min.", "BoltzTraP2, band interpolation and Boltzmann transport, 3 runs (11 atoms, 4 bands): from 3 s (335 irreducible k-points) to 5 s (865 irreducible k-points) on 4 vCPUs (Intel Xeon), summing to 12 s.", "Together these used 37 vCPU-minutes."]}}